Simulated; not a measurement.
{"formula": "Ce5Zr2O12", "space_group": "C2/m", "property": "band gap", "method": {"name": "HSE06, without phonons or spin–orbit coupling", "program": "dft", "known_error": "We have no test on such magnets, and in our tests on 44 magnetic insulators of 3d metals HSE06 missed the measured gap by 0.7 eV on average."}, "notes": ["The least direct gap is taken within one spin.", "Coordinates of k are in the reciprocal axes of the conventional cell.", "The remaining notes are on the crystal's structure and ground state.", "r²SCAN+U can choose the wrong magnetic order, or give one to a crystal that really has none."], "caution": "The crystal's structure or ground state is in some doubt; see the notes after the results.", "structure": {"cell": {"a": 12.896, "b": 6.223, "c": 7.566, "beta": 106.95}, "sites": [["Ce", "2a", 0, 0, 0], ["Ce", "4i", 0.3036, 0, 0.1402], ["Ce", "4i", 0.3039, 0, 0.6641], ["Zr", "4h", 0, 0.2437, 0.5], ["O", "4i", 0.002, 0, 0.316], ["O", "4i", 0.4981, 0, 0.6865], ["O", "8j", 0.1557, 0.2487, 0.0726], ["O", "8j", 0.1675, 0.2718, 0.5882]], "relaxed_in": "r²SCAN+U (U = 1 eV on Ce)", "starting_structure": "a calculated one from the Alexandria database"}, "values": {"band_gap_eV": 0.22, "gap_type": "indirect, but nearly direct", "valence_top_at": "zone-boundary point k = (0, 0, 0.5)", "conduction_bottom_at": "zone-boundary point k = (0.5, 0.5, −0.5)", "least_direct_gap_eV": 0.23, "least_direct_gap_at": "zone-boundary point k = (0, 0, 0.5)", "sizes_of_the_largest_moments_within_atomic_spheres_μB": {"Ce": 0.94}}, "ground_state": {"method": "r²SCAN+U", "program": "dft", "energy_above_hull_meV_per_atom": 37, "band_gap_eV": 0.0, "magnetic_order": "ferromagnetic", "kind_of_order_is_decided_in_this_method": false}, "notes_on_the_results": {"notes": ["Both edges belong to the majority spin.", "The remaining notes are on the crystal's structure and ground state.", "The magnetic order is undecided, since the lowest states are too close to rank with confidence.", "The crystal comes out as a metal with its U, which suits insulators: a U favours moments, and an order of charges or orbitals that would open a gap can be missed."]}, "run_times": {"this_property": ["HSE06 single point with band energies, with its SCF unconverged, 2 runs (19 atoms, 60 k-points, bands at 10 k-points, spin-polarised): 3.3 to 5.3 min each on 32 vCPUs (Intel Xeon).", "PBEsol+U single point, with its SCF unconverged, 2 runs (19 atoms, 8 k-points, spin-polarised): 13 to 17 min each on 4 vCPUs (Intel Xeon).", "PBEsol+U single point (19 atoms, 8 k-points, spin-polarised): 4.3 min on 16 vCPUs (Intel Xeon).", "PBEsol+U single point (19 atoms, 8 k-points, spin-polarised): 2.2 min on 4 vCPUs (Intel Xeon).", "PBEsol+U search for the lowest filling of the orbitals (19 atoms, 8 k-points, spin-polarised, light settings): 13 min on 4 vCPUs (Intel Xeon).", "HSE06 single point with band energies, 2 runs (19 atoms, 60 k-points, spin-polarised): 35 min (bands at 7 k-points) and 44 min (bands at 10 k-points) on 32 vCPUs (Intel Xeon).", "Together these used 51 vCPU-hours."]}}